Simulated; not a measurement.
{"formula": "La5IrGe2N", "space_group": "Cmc2_1", "property": "plasma frequency and Fermi velocity", "method": {"name": "r²SCAN", "program": "The DFT code and BoltzTraP2 26.3.1", "known_error": "In our tests on 28 metals, its plasma frequencies missed the measured ones by 13% in the median and were mostly too high, most of all in the magnets Fe and FeSn, at 1.7 and 2.6 times the measured."}, "notes": ["BoltzTraP2 interpolated the bands from 561 irreducible k-points. The sums over the Fermi surface are at 300 K, without spin–orbit coupling. The plasma frequency is Drude's, unscreened. All electrons are taken to have one mean free path λ, which isn't calculated. Correlations that make electrons heavier are left out.", "These are the figures of the magnetic order that is given, and can change much with that order."], "caution": "The crystal's structure or ground state is in some doubt; see the notes after the results.", "structure": {"cell": {"a": 4.69, "b": 17.943, "c": 11.038}, "sites": [["La", "4a", 0, 0.0268, 0], ["La", "4a", 0, 0.2636, 0.2768], ["La", "4a", 0, 0.3322, 0.5803], ["La", "4a", 0, 0.361, 0.97], ["La", "4a", 0, 0.4721, 0.2446], ["Ir", "4a", 0, 0.186, 0.9118], ["Ge", "4a", 0, 0.0917, 0.2779], ["Ge", "4a", 0, 0.1447, 0.6758], ["N", "4a", 0, 0.5001, 0.033]], "relaxed_in": "r²SCAN", "starting_structure": "a calculated one from the Alexandria database"}, "values": {"plasma_frequency_eV": 1.19, "rms_fermi_velocity_1e5_m_per_s": 1.54, "resistivity_times_mean_free_path_1e-16_ohm_m2": 58.7, "lowest_plasma_frequency_eV": 0.96, "highest_plasma_frequency_eV": 1.37, "resistivity_times_mean_free_path_along_best_axis_1e-16_ohm_m2": 46.4, "resistivity_times_mean_free_path_along_worst_axis_1e-16_ohm_m2": 86.4, "spin_polarisation_of_current_percent": 10}, "ground_state": {"method": "r²SCAN", "program": "dft", "energy_above_hull_meV_per_atom": 26, "magnetic_order": "ferromagnetic", "kind_of_order_is_decided_in_this_method": false}, "notes_on_the_results": {"notes": ["The plasma frequency is 1.37 eV along a, 1.21 along c and 0.96 along b, with a root mean square of 1.19.", "The resistivity times λ is 46.4 × 10⁻¹⁶ Ω m² along a, 55.7 along c and 86.4 along b, with a harmonic mean of 58.7.", "The mean plasma frequency is 0.88 eV for the majority spin and 0.80 eV for the minority spin, which add in squares. In these sums the two spins have 0.42 and 0.18 states per eV and atom, with root-mean-square velocities of 1.36 and 1.89 × 10⁵ m/s. With one relaxation time, the current's spin polarisation is 10%, in favour of the majority spin.", "The remaining notes are on the crystal's structure and ground state.", "The magnetic order is undecided, since the lowest states are too close to rank with confidence. DFT often gives a metal weak moments that the real one lacks, so this one's may not be real."]}, "run_times": {"this_property": ["r²SCAN single point with band energies, 8 runs (18 atoms, 270 k-points, spin-polarised): from 2.0 min (bands at 45 k-points) to 6.3 min (bands at 320 k-points) on 16 vCPUs (AMD EPYC), summing to 32 min.", "BoltzTraP2, band interpolation and Boltzmann transport, 4 runs (18 atoms): from 3 s (17 bands, 45 irreducible k-points) to 4 s (17 bands, 561 irreducible k-points) on 4 vCPUs (AMD EPYC), summing to 14 s.", "Together these used 8.6 vCPU-hours."]}}